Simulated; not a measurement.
{"formula": "Na2Ga2GeO6", "space_group": "C2/m", "property": "point defect", "of": {"defect": "V on Ga's site"}, "method": {"name": "HSE06 supercell at one k-point, with the atoms held where r²SCAN left them after a search in PBEsol, and corrected for its size", "program": "VASP 6.6.1, with our DFT code for the band gap and the permittivities, and pydefect 0.10.1 for the correction", "known_error": "Twelve levels of V to Ni in five semiconductors, none an oxide or halide, lay 0.2 eV too near the valence band on average and up to 0.75."}, "notes": ["Charges from +2 to −2 were calculated, in a supercell of 88 atoms whose images lie 10.1 Å apart. There, at one mean-value k-point, away from Γ, VASP relaxed 25 defect structures with PBEsol, and then, with r²SCAN, the best at each charge that the defect held. A relaxation stops, often at its first step in the second functional, once it is predicted to gain under 4 meV more in the first or 8 meV in the second, and that gain is counted. One that runs out of steps may have up to 50 meV left. The size correction (after Kumagai and Oba) uses a static permittivity of 5.2 to 11.1 by axis.", "VASP then ran HSE06 on four of the defect's structures and on the perfect cell, with the atoms held. Those are the states that were stable in r²SCAN or might become so, with any other spin that lay lowest in PBEsol but that neither of the two could hold, and the hybrid hasn't tested any other charge. The valence-band top is the perfect cell's highest level, moved by r²SCAN's step from its k-point to the true top, and the gap of 5.2 eV is HSE06's by our DFT code.", "Where V has a partly filled d or f shell, its levels are less sure, since its structures and spins come from semilocal functionals, and a hybrid too can misplace such a shell.", "Only the nearest neighbours are listed, so longer bonds may be left out.", "The remaining notes are on the crystal's structure and ground state.", "The gap in r²SCAN is typically 20 to 30% too narrow, by our tests."], "caution": "Some of these results are doubtful; see the notes after them.", "values": {"host_band_gap_eV": 5.15, "stable_charges": [2, 1, 0, -1], "transition_levels": [{"charges": "+2/+1", "above_valence_band_eV": 0.84, "below_conduction_band_eV": 4.31}, {"charges": "+1/0", "above_valence_band_eV": 2.27, "below_conduction_band_eV": 2.88}, {"charges": "0/-1", "above_valence_band_eV": 4.65, "below_conduction_band_eV": 0.5}]}, "structure": {"cell": {"a": 5.074, "b": 8.725, "c": 5.719, "beta": 107.57}, "sites": [["Na", "4g", 0, 0.1696, 0], ["Ga", "4h", 0, 0.3344, 0.5], ["Ge", "2c", 0, 0, 0.5], ["O", "4i", 0.254, 0, 0.3145], ["O", "8j", 0.222, 0.1626, 0.6887]], "relaxed_in": "r²SCAN", "starting_structure": "a calculated one from the Alexandria database"}, "ground_state": {"method": "r²SCAN", "program": "our DFT code", "energy_above_hull_meV_per_atom": 12, "magnetic_order": "none"}, "notes_on_the_results": {"notes": ["As the Fermi level rises through the gap, the defect's charge goes from +2 to +1, then 0, then −1. (+2/+1) lies 0.84 eV above the valence-band top and 4.31 eV below the conduction-band bottom. (+1/0) lies 2.27 eV above the valence-band top and 2.88 eV below the conduction-band bottom. (0/−1) lies 4.65 eV above the valence-band top and 0.50 eV below the conduction-band bottom.", "Counting from the valence-band top, the study from r²SCAN's energies, in the same gap, has (+2/+1) at 1.45 eV; (+1/0) at 2.63 eV; (0/−1) at 4.66 eV.", "At a charge of +2, it has 6 O at 1.86 to 1.93 Å, where Ga had 6 O at 1.99 to 2.02 Å. At a charge of +1, with one unpaired electron and 91% of the atoms' spin on one V, it has 6 O at 1.88 to 2.02 Å, where Ga had 6 O at 1.99 to 2.02 Å. At a charge of 0, with two unpaired electrons and 96% of the atoms' spin on one V, it has 6 O at 2.03 Å, where Ga had 6 O at 1.99 to 2.02 Å. At a charge of −1, with three unpaired electrons and 96% of the atoms' spin on one V, it has 6 O at 2.09 Å, where Ga had 6 O at 1.99 to 2.02 Å.", "HSE06 often makes so wide a gap too narrow, by a few tenths of an eV or, in the widest, by over 2 eV, so levels may lie further from one edge or both than is given, and one just inside the true gap may be missed."]}, "run_times": {"this_property": ["Our DFT code, r²SCAN single point (11 atoms, 84 k-points): 10 s on 4 vCPUs (Intel Xeon).", "Our DFT code, HSE06 single point with band energies (11 atoms, 45 k-points, bands at 3 k-points): 18 s on 16 vCPUs (AMD EPYC).", "Our DFT code, r²SCAN single point with band energies (11 atoms, 180 k-points, bands at 4 k-points): 20 s on 4 vCPUs (Intel Xeon).", "Our DFT code, r²SCAN DFPT Γ-point phonons, permittivity and Born charges with their ground state (11 atoms, 84 k-points, further k-points of its own for the field's response): 32 s on 16 vCPUs (Intel Xeon).", "pydefect, finite-size charge corrections, 26 runs: 2 to 4 s each on 4 vCPUs, summing to 70 s.", "Its runs, timed or not, include those on the perfect crystal, and the semilocal search for the defect's structures."]}}